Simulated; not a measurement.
{"material": "amorphous SiO₂/largely crystalline HfO₂ with an oxide layer of 50% Dy and 50% Nb", "family": "dipole layers between amorphous silica and largely crystalline hafnia", "design": {"dopant": "Dy", "codopant": "Nb", "share": 50}, "added_cations_1e14_per_cm2": {"Dy": 3.63, "Nb": 3.63}, "method": "Learned potentials made this structure. NEP89 quenched the two films, and PET-MAD relaxed them, and then, with every mass set to 25 u, melted the middle of the stack at 5000 K, held it at 3200 K for 4.5 ps, cooled it to 1400 K in 9 ps and then to 100 K, and relaxed it. r²SCAN in our DFT code at 500 eV (PAW, Γ point, dipole correction) then relaxed it for up to 12 steps, towards 0.12 eV/Å. Atoms tagged 0 stayed where the potentials put them, and those tagged 2 moved as one body. The undoped stacks' and crystalline oxides' values were calculated beforehand in our DFT code, with the same PAW files. A threshold shift is the vacuum step of a blank, which is the same stack with a layer of HfO₂, less this stack's. The learned potential is poor for open 4f shells, so it melted Y in place of Dy, and only the DFT relaxation tells the two apart. There Dy is trivalent, with its 4f electrons held in the core, so their levels are left out of the gap.", "check_against_measurements": "This method missed its check: for six elements, differences between mean shifts were 0.32 V off, where 0.25 was allowed and predicting no change gives 0.44. That supports a large change's direction, and not its size. The other quantities are unchecked. Measured with Dy alone, in other stacks: about −0.25 V from a 1 nm cap, of which an unknown share reached the interface (Van Elshocht et al., Journal of Vacuum Science and Technology B 27, 209, 2009). No measured shift was compared for Nb.", "limits": "There is no silicon channel, gate metal or fixed charge, and the layer was put at the interface by hand. The potentials have no explicit long-range electrostatics. PET-MAD's energies favour large dipoles more than r²SCAN's do, so it probably exaggerates differences between layers. The slab's free faces can set its gap. The melt's height is fixed by an assumed volume for each oxide, which the added thickness mostly repeats.", "note": "This is one small glass. Its step scatters from glass to glass by 0.6 to 1.2 V, depending on the layer, so only the mean of many is a prediction. A state's shares are as our DFT code divides it among the atoms, and another division would give other shares.", "caution": "Some of these results are doubtful; see the notes after them.", "zero_of_the_shifts": "The blank only adds HfO₂ to HfO₂, which should shift nothing, yet its vacuum step lies 0.26 ± 0.05 V from that of the stack with no layer, for an unknown cause. So the zero of these shifts is unsure by about that much, and those from the blank were mostly more negative than the measured ones.", "threshold_shift_of_all_cells_V": {"mean": -0.308, "standard_error": 0.074, "cells": 126, "mean_from_the_stack_with_no_layer": -0.041}, "r2SCAN": {"vacuum_step_hafnia_less_silica_eV": -0.357, "slab_gap_eV": 2.669, "highest_filled_state_shares": {"O": 0.95, "Si": 0.0, "Hf": 0.05, "Dy": 0.0, "Nb": 0.0}, "lowest_empty_state_shares": {"O": 0.3, "Si": 0.02, "Hf": 0.0, "Dy": 0.0, "Nb": 0.67}, "threshold_shift_V": -0.788, "largest_force_left_eV_per_angstrom": 0.077, "dopants": {"Dy": {"effective_coordination_number": 5.12, "oxygen_bond_angstrom": 2.262, "share_of_its_oxygens_on_Si": 0.17, "share_of_its_oxygens_on_Hf": 0.72}, "Nb": {"effective_coordination_number": 4.48, "oxygen_bond_angstrom": 1.9, "share_of_its_oxygens_on_Si": 0.41, "share_of_its_oxygens_on_Hf": 0.41}}, "Si_O_Si_bridges": 42, "oxygens_on_one_Si": 12, "O_O_bonds": 0}, "structure_from_the_learned_potentials": {"cell_angstrom": [10.5, 10.5, 29.0], "elements": "O O O O O O O O O Si O O Si Si O Si Si Si O O O O O O O Si O O O O O Si O O O O O O O O O O Si Si Si O Si O O O Si O O O Si Si O O Si Si Si O Si O Si Si O O Si O Si Si O Hf O O Hf Hf Hf O O Hf Hf O O O O Hf O O O O Hf Hf Hf Hf Hf O O O O Hf Hf O O O Hf O Hf O O O Hf Hf O O Hf O O Hf O Hf O O O Hf Hf O O O O O O Hf O O O O O O O O O O O O O O Dy Dy O Dy O O Nb O O O O O Nb O O O Dy Nb Nb O", "tags": "011011101101010001010010001001110010000111001101111111010001000001001111211122121221111211221111112221122222122211212222221212211111221222121111111111111111111111111111", "positions_angstrom": [[2.528, 2.356, 7.582], [2.42, 7.86, 10.769], [9.017, 2.158, 11.767], [9.384, 2.866, 5.309], [4.13, 2.245, 12.957], [7.924, 4.466, 11.697], [5.918, 6.39, 12.762], [5.701, 1.542, 7.967], [4.492, 2.174, 10.241], [2.465, 8.601, 9.302], [9.777, 0.232, 5.578], [10.334, 5.786, 11.957], [1.121, 2.605, 8.356], [1.363, 1.948, 11.494], [4.651, 5.591, 5.039], [5.046, 5.304, 8.193], [5.757, 1.38, 6.354], [10.228, 9.49, 9.472], [10.267, 6.33, 7.394], [9.281, 0.527, 15.669], [6.161, 8.542, 7.696], [0.676, 4.146, 8.199], [5.514, 0.175, 14.32], [8.3, 8.687, 6.027], [2.06, 7.514, 8.18], [2.782, 2.344, 5.963], [2.625, 0.959, 11.42], [6.246, 7.569, 5.254], [6.214, 5.723, 7.161], [10.327, 8.06, 10.302], [1.339, 9.794, 9.251], [8.898, 5.641, 11.171], [2.756, 3.814, 5.275], [6.211, 10.37, 5.88], [7.08, 2.366, 10.149], [10.495, 1.789, 7.514], [9.468, 9.701, 8.033], [2.093, 6.323, 5.87], [4.251, 1.66, 5.741], [3.989, 9.106, 9.075], [0.999, 2.242, 9.938], [6.075, 8.172, 10.495], [6.706, 8.83, 6.2], [8.045, 3.649, 5.895], [5.184, 9.668, 13.048], [2.745, 0.792, 17.681], [3.29, 5.213, 5.858], [8.741, 10.358, 13.201], [5.467, 4.333, 14.309], [4.761, 6.621, 9.058], [4.15, 1.38, 11.58], [5.597, 4.074, 9.022], [5.101, 0.1, 11.728], [8.122, 7.021, 11.524], [1.117, 7.121, 6.908], [7.608, 2.886, 11.59], [1.428, 1.684, 5.314], [7.371, 4.934, 5.067], [9.78, 4.975, 8.161], [5.906, 5.889, 14.315], [6.162, 5.963, 5.556], [6.855, 2.518, 5.919], [9.676, 9.382, 6.462], [8.59, 4.231, 7.335], [10.389, 1.69, 5.882], [5.317, 8.147, 9.048], [3.717, 4.89, 7.388], [0.492, 8.458, 6.217], [6.656, 7.571, 11.894], [9.19, 5.355, 9.613], [5.729, 2.497, 9.274], [9.414, 0.614, 11.976], [3.506, 9.108, 23.961], [2.402, 2.92, 16.752], [8.321, 1.303, 18.378], [1.847, 7.583, 18.815], [1.757, 2.708, 23.531], [1.758, 7.957, 23.528], [8.981, 5.684, 16.332], [7.009, 6.667, 23.897], [0.926, 1.985, 15.782], [3.506, 5.293, 22.43], [5.258, 7.956, 23.529], [0.159, 0.296, 20.363], [6.327, 2.836, 19.458], [0.947, 2.429, 18.415], [7.665, 6.339, 17.823], [0.011, 0.043, 22.43], [8.76, 3.493, 16.979], [10.26, 10.199, 17.926], [0.005, 3.858, 23.954], [5.256, 9.423, 22.141], [1.996, 1.246, 19.725], [5.276, 1.226, 19.798], [6.126, 7.374, 16.854], [0.146, 8.242, 17.526], [6.881, 2.649, 17.477], [9.098, 8.291, 19.286], [0.008, 6.669, 23.897], [3.509, 1.418, 23.903], [1.758, 4.172, 22.139], [7.578, 10.389, 14.907], [1.562, 5.637, 19.183], [8.76, 9.427, 22.137], [1.76, 1.445, 21.949], [8.761, 6.698, 21.943], [8.757, 2.706, 23.524], [0.008, 9.11, 23.955], [8.886, 10.296, 19.597], [7.005, 3.856, 23.95], [5.254, 1.444, 21.943], [7.009, 1.417, 23.894], [8.745, 6.345, 19.66], [9.918, 1.745, 17.202], [5.257, 6.695, 21.945], [10.138, 4.904, 14.729], [5.256, 2.706, 23.524], [8.757, 4.175, 22.136], [8.763, 1.447, 21.941], [0.007, 5.292, 22.429], [1.76, 6.694, 21.946], [7.008, 0.04, 22.428], [7.032, 9.006, 16.179], [3.508, 3.859, 23.956], [3.53, 10.321, 20.212], [7.007, 5.292, 22.429], [3.508, 0.041, 22.434], [10.408, 5.322, 20.323], [5.148, 7.128, 18.606], [7.097, 5.463, 20.319], [2.91, 10.41, 15.008], [5.798, 4.241, 17.294], [1.76, 9.421, 22.137], [8.759, 7.959, 23.525], [6.915, 10.488, 20.294], [3.507, 6.667, 23.901], [0.008, 1.417, 23.9], [5.255, 4.173, 22.134], [10.28, 6.073, 17.98], [7.008, 9.108, 23.954], [3.568, 2.453, 19.743], [1.925, 6.387, 13.34], [7.246, 6.098, 15.207], [1.288, 8.705, 15.991], [4.359, 8.853, 16.683], [4.134, 2.206, 15.794], [9.461, 7.558, 16.086], [5.493, 0.932, 17.752], [0.7, 10.466, 14.658], [5.26, 4.811, 19.301], [6.696, 2.418, 12.82], [3.774, 7.908, 20.0], [9.426, 10.426, 10.52], [2.428, 4.624, 17.743], [1.159, 4.676, 13.735], [6.879, 1.818, 15.507], [6.617, 8.837, 12.946], [0.73, 8.769, 13.058], [1.399, 3.331, 12.337], [3.365, 5.644, 20.233], [0.918, 7.493, 11.841], [0.464, 0.915, 12.436], [2.304, 4.159, 15.027], [3.985, 8.668, 13.198], [3.022, 7.952, 14.917], [5.43, 2.49, 14.312], [4.031, 0.178, 16.487], [4.868, 6.696, 15.29]]}, "structure_after_r2SCAN": {"cell_angstrom": [10.5, 10.5, 29.0], "elements": "O O O O O O O O O Si O O Si Si O Si Si Si O O O O O O O Si O O O O O Si O O O O O O O O O O Si Si Si O Si O O O Si O O O Si Si O O Si Si Si O Si O Si Si O O Si O Si Si O Hf O O Hf Hf Hf O O Hf Hf O O O O Hf O O O O Hf Hf Hf Hf Hf O O O O Hf Hf O O O Hf O Hf O O O Hf Hf O O Hf O O Hf O Hf O O O Hf Hf O O O O O O Hf O O O O O O O O O O O O O O Dy Dy O Dy O O Nb O O O O O Nb O O O Dy Nb Nb O", "tags": "011011101101010001010010001001110010000111001101111111010001000001001111211122121221111211221111112221122222122211212222221212211111221222121111111111111111111111111111", "positions_angstrom": [[2.528, 2.356, 7.582], [2.452, 7.873, 10.728], [9.086, 2.195, 11.732], [9.384, 2.866, 5.309], [4.128, 2.198, 12.845], [7.947, 4.472, 11.683], [5.901, 6.401, 12.547], [5.701, 1.542, 7.967], [4.522, 2.199, 10.19], [2.479, 8.62, 9.276], [9.777, 0.232, 5.578], [10.386, 5.761, 11.865], [1.121, 2.605, 8.356], [1.438, 1.905, 11.439], [4.651, 5.591, 5.039], [5.046, 5.304, 8.193], [5.757, 1.38, 6.354], [10.262, 9.509, 9.444], [10.267, 6.33, 7.394], [9.283, 0.648, 15.432], [6.161, 8.542, 7.696], [0.676, 4.146, 8.199], [5.518, 0.17, 14.217], [8.3, 8.687, 6.027], [2.06, 7.514, 8.18], [2.782, 2.344, 5.963], [2.668, 0.878, 11.293], [6.246, 7.569, 5.254], [6.214, 5.723, 7.161], [10.342, 8.088, 10.262], [1.365, 9.816, 9.19], [8.924, 5.64, 11.149], [2.756, 3.814, 5.275], [6.211, 10.37, 5.88], [7.16, 2.385, 10.066], [10.495, 1.789, 7.514], [9.468, 9.701, 8.033], [2.093, 6.323, 5.87], [4.251, 1.66, 5.741], [3.999, 9.122, 9.034], [1.013, 2.212, 9.91], [6.156, 8.218, 10.409], [6.706, 8.83, 6.2], [8.045, 3.649, 5.895], [5.226, 9.674, 12.929], [2.727, 0.747, 17.413], [3.29, 5.213, 5.858], [8.759, 10.315, 13.047], [5.472, 4.348, 14.07], [4.76, 6.626, 9.056], [4.181, 1.337, 11.479], [5.625, 4.091, 9.014], [5.191, 0.103, 11.603], [8.184, 7.038, 11.495], [1.117, 7.121, 6.908], [7.663, 2.889, 11.526], [1.428, 1.684, 5.314], [7.371, 4.934, 5.067], [9.78, 4.975, 8.161], [5.919, 5.895, 14.095], [6.162, 5.963, 5.556], [6.855, 2.518, 5.919], [9.676, 9.382, 6.462], [8.59, 4.231, 7.335], [10.389, 1.69, 5.882], [5.316, 8.153, 9.029], [3.717, 4.89, 7.388], [0.492, 8.458, 6.217], [6.71, 7.598, 11.802], [9.161, 5.357, 9.585], [5.776, 2.515, 9.253], [9.467, 0.643, 11.905], [3.48, 9.113, 23.63], [2.454, 2.937, 16.6], [8.335, 1.363, 18.104], [1.865, 7.624, 18.58], [1.731, 2.712, 23.2], [1.731, 7.961, 23.198], [9.03, 5.765, 16.05], [6.982, 6.672, 23.567], [0.985, 2.044, 15.57], [3.48, 5.297, 22.1], [5.231, 7.96, 23.199], [0.144, 0.294, 20.04], [6.31, 2.845, 19.192], [0.962, 2.481, 18.171], [7.699, 6.39, 17.529], [-0.016, 0.047, 22.099], [8.77, 3.58, 16.747], [10.26, 10.242, 17.61], [-0.022, 3.862, 23.624], [5.23, 9.427, 21.811], [1.976, 1.232, 19.428], [5.26, 1.223, 19.481], [6.138, 7.383, 16.623], [0.17, 8.274, 17.303], [6.915, 2.718, 17.242], [9.107, 8.312, 18.999], [-0.018, 6.673, 23.566], [3.482, 1.422, 23.573], [1.731, 4.176, 21.808], [7.605, 10.406, 14.751], [1.555, 5.684, 18.929], [8.733, 9.431, 21.807], [1.733, 1.45, 21.618], [8.734, 6.702, 21.612], [8.731, 2.71, 23.193], [-0.018, 9.114, 23.624], [8.869, 10.315, 19.28], [6.978, 3.861, 23.62], [5.228, 1.448, 21.612], [6.982, 1.421, 23.564], [8.731, 6.36, 19.372], [9.925, 1.862, 16.948], [5.231, 6.699, 21.615], [10.22, 4.872, 14.557], [5.229, 2.711, 23.194], [8.73, 4.179, 21.805], [8.736, 1.451, 21.611], [-0.02, 5.296, 22.098], [1.733, 6.698, 21.615], [6.981, 0.045, 22.098], [7.09, 9.032, 16.037], [3.481, 3.864, 23.626], [3.527, 10.335, 19.91], [6.98, 5.296, 22.098], [3.481, 0.046, 22.104], [10.377, 5.316, 20.008], [5.171, 7.118, 18.357], [7.078, 5.466, 19.99], [2.951, 10.425, 14.746], [5.804, 4.288, 17.017], [1.734, 9.425, 21.806], [8.732, 7.963, 23.195], [6.891, 10.482, 19.963], [3.481, 6.671, 23.57], [-0.019, 1.422, 23.57], [5.228, 4.178, 21.804], [10.311, 6.12, 17.687], [6.981, 9.112, 23.624], [3.551, 2.47, 19.334], [2.002, 6.385, 13.186], [7.291, 6.13, 14.918], [1.387, 8.737, 15.84], [4.391, 8.846, 16.44], [4.157, 2.22, 15.626], [9.545, 7.623, 15.778], [5.51, 0.926, 17.464], [0.739, 10.474, 14.577], [5.214, 4.795, 19.031], [6.711, 2.359, 12.686], [3.81, 7.913, 19.753], [9.486, 10.504, 10.435], [2.467, 4.675, 17.522], [1.258, 4.664, 13.598], [6.904, 1.856, 15.307], [6.657, 8.837, 12.881], [0.813, 8.769, 12.997], [1.524, 3.302, 12.239], [3.358, 5.672, 19.95], [0.947, 7.492, 11.78], [0.517, 0.908, 12.38], [2.413, 4.189, 14.878], [4.032, 8.667, 12.99], [3.041, 7.954, 14.695], [5.437, 2.511, 14.169], [4.053, 0.165, 16.238], [4.884, 6.7, 15.062]]}, "notes_on_the_results": {"known_limit": "Where our DFT code holds a lanthanide's 4f shell in the core, it uses pslibrary's PAW files with an added f projector. That projector was set by agreement with VASP, so a repeat in VASP isn't wholly independent. "}, "run_times": ["melt and quench of 2 cells with the learned potential PET-MAD, 64 runs (168 atoms): 1,987 to 5,715 s each on 4 vCPUs (AMD EPYC, Intel Xeon).", "r²SCAN relaxation in our DFT code, 127 runs (168 atoms): 121 to 622 s each on 16 vCPUs (AMD EPYC, Intel Xeon).", "HSE06 single point in our DFT code, 4 runs (168 atoms): 424 to 1,151 s each on 16 vCPUs (AMD EPYC, Intel Xeon)."]}